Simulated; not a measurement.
{"material": "amorphous Ga₄₆Sn₄₄Zn₁₀ oxide", "nominal_atomic_percent": {"Ga": 17.23, "O": 62.55, "Sn": 16.48, "Zn": 3.75}, "how_its_cells_were_made": "The learned potential PET-MAD-S 1.6 cooled 6 melts of about 103 atoms (starting temperature 3200 to 3900 K) at 71 to 85 K/ps, with its pressure corrected to DFT's, to 45% of their starting temperature, and then to 300 K in a few ps. VASP, in r²SCAN+rVV10 without spin, then relaxed each glass's atoms and volume at 0 K. Springs kept the hot anions from pairing. So fast a quench leaves more disorder than a real glass has, and the composition may really crystallise or unmix.", "cells": 6, "density": {"method": "The volume that VASP's r²SCAN+rVV10 gave after the learned potential's quench.", "known_error": "It was 4% from the measured density (root mean square) in 45 oxide glasses and dense films.", "g_per_cm3": 6.07}, "thermal_conductivity": {"method": "Calculated by the harmonic theory of Allen and Feldman, in r²SCAN+rVV10 without spin, by our plane-wave PAW DFT code. That relaxed each cell's atoms again at its volume, to 0.003 eV/Å, and found its force constants by perturbation theory, at 500 eV and Γ. They were interpolated to 4×4×4 wavevectors, with the long-ranged forces of the Born charges. A mode's diffusivity sums its couplings to the others by the heat flux, and we gave that sum's delta function a Gaussian's standard deviation of 1 to 1.1 meV, which is four spacings of the lower half of the modes. The modes have Bose–Einstein statistics, and the structure is frozen at every temperature. Anharmonicity, the long free paths of sound waves, any electrons' heat and a film's interfaces are left out.", "known_error": "It usually reads low, and it failed its check on films. For about 55 bulk oxide glasses at room temperature, it gave a median 0.8 of the measured value, and 0.65 to 1.1 for eight in ten. About a quarter of those were measured as diffusivities, which we multiplied by our own heat capacities. For 19 oxide and nitride films the median was 0.8 too, but that range was 0.5 to 1.6, and it predicted the changes between one laboratory's films no better than assuming none. In–Zn and In–Ga–Zn oxides read 0.45 to 0.75, and no oxide of Hf or Zr could be checked. Other temperatures are nearly unchecked, and the cold values can be much lower still, as Si₃N₄'s was at 100 K.", "numerical_tests": "In tests on three to fourteen oxide cells each, other k-points, a higher cutoff or HSE06 moved the value at 300 K by under 2%. Twice the atoms moved Al₂O₃'s by 2%, and SiO₂'s by −1 ± 8%. VASP's force constants, with our own sum, agreed within 3% in two cells.", "cautions": ["Some of these results are doubtful; see the notes after them."], "at_300_k_w_per_m_k": 0.874, "its_standard_error_over_the_cells": 0.01, "by_cell_at_300_k_w_per_m_k": {"1": 0.857, "2": 0.862, "3": 0.861, "4": 0.857, "5": 0.945, "6": 0.864}, "thermal_diffusivity_at_300_k_mm2_per_s": 0.338, "by_temperature_w_per_m_k": {"100 K": 0.461, "150 K": 0.625, "200 K": 0.739, "250 K": 0.818, "300 K": 0.874, "400 K": 0.943, "500 K": 0.981, "600 K": 1.0}, "notes_on_the_results": {"cautions": ["In cell 5, the Bragg reflections are near or over our limit for a glass, so there may be some crystalline order."]}}, "minimum_thermal_conductivity": {"method": "Cahill and Pohl's formula, for comparison, with the speeds of sound from Voigt's averages of VASP's r²SCAN+rVV10 elastic constants. For those a learned potential proposed how the ions follow a strain.", "known_error": "For about 75 oxides and nitrides, the value at 300 K was a median 1.0 times the measured one, and 0.7 to 1.6 for eight in ten. Such cells' Young's moduli average about a fifth under the measured ones, so the speeds are probably a tenth low.", "longitudinal_and_transverse_speeds_km_per_s": [5.52, 2.84], "at_300_k_w_per_m_k": 1.0, "at_high_temperature_w_per_m_k": 1.2}, "thermodynamics": {"method": "Our harmonic sums over the same r²SCAN+rVV10 modes of our DFT code, at constant volume.", "known_error": "They weren't checked against measurements. They leave out anharmonicity, expansion, the glass transition and the configurational entropy.", "heat_capacity_j_per_g_k": {"100 K": 0.176, "150 K": 0.264, "200 K": 0.334, "250 K": 0.386, "300 K": 0.425, "400 K": 0.475, "500 K": 0.504, "600 K": 0.521}, "vibrational_entropy_at_300_k_j_per_k_and_mole_of_atoms": 19.5, "zero_point_energy_mev_per_atom": 69.1}, "vibrations": {"method": "Our sums over the same harmonic r²SCAN+rVV10 modes and Allen–Feldman diffusivities of our DFT code, with the cells pooled. A participation ratio is 1 where all atoms share a mode's energy equally.", "known_error": "They weren't checked against measurements. In four cells of various glasses, VASP's wavenumbers agreed within about 5 cm⁻¹ (root mean square). So small a cell describes the lowest band poorly, and overstates a localised mode's participation ratio.", "columns": ["per cent of the modes", "their mean diffusivity in mm²/s", "per cent of the conductivity at 300 K", "their mean participation ratio at Γ", "per cent of the infrared intensity at Γ, by the Born charges of every cell"], "by_wavenumber_per_cm": {"0 to 50": [1.2, 1.077, 5.1, 0.17, 0.1], "50 to 100": [6.7, 0.523, 13.7, 0.26, 1.1], "100 to 150": [9.9, 0.442, 16.7, 0.33, 1.7], "150 to 200": [9.9, 0.409, 15.0, 0.38, 3.5], "200 to 250": [9.4, 0.361, 12.2, 0.41, 6.6], "250 to 300": [8.5, 0.305, 8.8, 0.41, 8.0], "300 to 350": [6.8, 0.257, 5.7, 0.38, 8.6], "350 to 400": [5.9, 0.211, 3.8, 0.3, 8.6], "400 to 450": [5.3, 0.224, 3.4, 0.26, 10.0], "450 to 500": [5.6, 0.24, 3.5, 0.26, 12.7], "500 to 550": [6.0, 0.256, 3.7, 0.26, 12.1], "550 to 600": [5.6, 0.247, 3.0, 0.25, 8.7], "600 to 650": [5.0, 0.229, 2.2, 0.22, 6.2], "650 to 700": [4.7, 0.21, 1.7, 0.19, 5.4], "700 to 750": [4.4, 0.154, 1.1, 0.15, 3.6], "750 to 800": [3.5, 0.098, 0.5, 0.09, 2.3], "800 to 850": [1.4, 0.032, 0.1, 0.05, 0.8], "900 to 950": [0.1, 0.01, 0.0, 0.01, 0.1]}}, "dielectric_response": {"method": "Perturbation theory in r²SCAN+rVV10 by our DFT code, on a shifted 2×2×2 mesh, with the ions' part from the harmonic modes at Γ. One soft mode can dominate that part in a cell, so these are medians over every cell.", "known_error": "These weren't themselves checked against measurements. In 356 oxide cells both constants were a median 2% above those of a method in VASP, whose static constant erred by about 25% against measured oxides. That one was 1.6 to 1.8 times too high for five of nine films with much La or Zr, and only 0.4 to 0.6 of the four highest measured constants, those of Nb₂O₅, SrTa₂O₆, LaLuO₃ and a bismuth borate.", "electronic_dielectric_constant": 4.05, "static_dielectric_constant": 14.1, "mean_born_charges_e": {"Ga": 3.05, "O": -2.05, "Sn": 4.09, "Zn": 2.22}}, "run_times": ["r²SCAN+rVV10 relaxation, perturbation theory with a field and Allen–Feldman sums in our DFT code, 6 runs (99 to 104 atoms): 630 to 930 s each on 16 vCPUs (AMD EPYC, Intel Xeon)."]}